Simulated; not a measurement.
{"step": "RuCl2(CO)3* → RuCl(CO)3* + Cl*", "covered_by": "H*, 10 in the cell, or 10.3 a nm²", "face": "CsCl-type RuSi(110)", "about": "Part of a network of reactions for the thermal atomic layer deposition of RuSi on itself. The slab was cut from the crystal at rev-vdW-DF2's lattice (a = 2.931 Å), and is 6.3 Å thick, with its lowest 50% of atoms held and Ru and Si outermost. In rev-vdW-DF2 it had the lowest surface energy of 8 endings of 5 low-index faces that aren't polar, each in its smallest cell, at chemical potentials midway between those of the film's equilibria with its two neighbouring solids. In rev-vdW-DF2's tests of this slab with Cl, CO and an adatom, a finer k-mesh than the energies' moved an energy of adsorption by up to 0.03 eV (1.5%), a wider cell (where the site was the same) by 0.02 eV (1.1%), and more held layers by 0.04 eV (2.2%), where the percentages are of those energies' mean size. The film is taken to be this form of the crystal, though it may grow in another, or be amorphous.", "method": "Plane-wave PAW DFT in our DFT code. rev-vdW-DF2 made the structures and vibrations, from starts that learned potentials proposed, and r²SCAN+rVV10, optB88-vdW and RPBE are single points on those structures. optB88-vdW is close kin to rev-vdW-DF2, so their agreement shows little. RPBE has no dispersion, so it binds large fragments too weakly, to the slab and to each other. A star marks what is adsorbed. Energies are electronic, with no zero-point energy unless they say so. PET-MAD ran with D3 dispersion. The slab is Ru32Si32, with its lowest 32 atoms held, in a cell of 0.97 nm² by 25 Å, with a dipole correction. Its k-mesh is 2×2 shifted for structures and 3×3 for energies, which are extrapolated from a Gaussian smearing of 0.2 eV. Each energy had a search for lower electronic states. rev-vdW-DF2's also tested for a magnet, and the other methods have spin only where it found one. In a bond or a structure the slab's atoms are marked (s) and the layer's (l), and z is from the slab's highest atom under the layer alone. Atoms count as bonded within 1.22 times the sum of their covalent radii plus 0.1 Å, and hollows of different stacking aren't told apart. Wavenumbers are with the slab held still, so by the reduced mass the stretch of a bond to one of its atoms is too low, by up to about half where that atom is much the lighter. The layer is held still too, so the stretch of a heavy atom's bond to one of its light atoms can be several times too low. The layer's copies are spectators, and whatever the equation names is added to them. Every structure has that same count, which stay whole on the slab but are arranged anew, and its energy is taken against the layer alone, as its own search arranged it, which needn't be the lowest way. What is added can squeeze the spectators into the rest of a small cell, which can cost more than on a wide face at this coverage. Only a metal atom that is added, bare or in a complex, may bond to spectators, and not if one of its ligands is their like. Any other bond to one counts as another species, and so as another step. Whether such a layer would form, or last at a process's temperature, isn't tested here. Each reactant and product is at its lowest found, in a cell of its own with the whole layer. But RuCl2(CO)3* was sought by landing the free molecule, so a lower form may lie behind a barrier. A path may pass through such a form, and the values still count from the given one.", "the_layer_alone_in_rev-vdW-DF2": {"copies_by_their_bonds": {"H to 1 Ru": 10}}, "search": "The learned potential PET-MAD began 18 scans and 40 guesses with the bonds half made, tried tops in 64 further arrangements of the spectators, and refined the lowest. DFT tried 3 of its lowest paths, and a lower one may exist. Moves between sites, of the spectators too, are taken to be faster than the step.", "known_errors": ["Against 15 barriers of small molecules on Ru, Rh, Ir and NiAl, derived from measurements (three are those of functionals that match molecular beams, one of them RPBE), the mean absolute error was 0.41 eV (46% of the mean size) in rev-vdW-DF2, 0.50 (55%) in r²SCAN+rVV10, 0.35 (39%) in optB88-vdW and 0.16 (18%) in RPBE. On average rev-vdW-DF2 put the 7 from the gas 0.56 eV (77%) too low, the 5 splittings on the surface 0.29 eV (31%) too low and the 3 recombinations 0.28 eV (22%) too high. In rev-vdW-DF2, 29 differences between them of over 0.2 eV (0.87 on average) were 58% off, and 86% had the right sign. So rev-vdW-DF2 missed our pass mark (0.2 eV and 25%, with differences under 50% off and 85% right in sign). RPBE met it. Trends between faces are barely tested. No measured case had a halogen, a precursor or a large ligand, or was on Mo or a silicide.", "In all 26 whole reactions that were checked against tabulated enthalpies (of metal halides, carbonyls and RuO₄), all four methods put the way from the gaseous precursor to the film too far uphill, by a mean 1.6 to 1.9 eV a molecule (47% to 57% of the mean size). Their spread doesn't show this error, and how it's shared among the steps is unknown.", "That check is of clean faces. Among spectators only two values were checked, water's binding among O on Ru and CO's barrier to burning among O on Rh (with 0.44 of a layer, against the measured 0.5), and the mean absolute error was 0.18 eV (20% of the mean size) in rev-vdW-DF2, 0.33 (37%) in r²SCAN+rVV10, 0.18 (21%) in optB88-vdW and 0.27 (30%) in RPBE. These are too few for a pass.", "A lower arrangement may exist. A fragment that is no step's reactant has seldom had such a start.", "Of 161 random states and tops on covered faces, a search twice as long from another seed found one lower by over 0.1 eV for 29 (18%), by 1.12 eV at most, and only a higher one for 25. It found one for 1 of the 2 that had none.", "In 14 random cases with no spin in the narrower cells, VASP's r²SCAN+rVV10 gave the saddles' heights over their two ends within 0.008 eV of this program's on average (1.0% of their mean size), and 0.04 eV at worst."], "outcome": "The top is a saddle that was converged on DFT's forces, with a negative curvature along its mode. DFT relaxations from its two sides gave the structures before and after it. Those could stop at 0.05 eV/Å, so either may be a shelf and no true minimum.", "top_above_the_reactants_eV": {"covered": {"rev-vdW-DF2": 0.45, "r²SCAN+rVV10": 0.52, "optB88-vdW": 0.35, "RPBE": 0.18, "range": "0.34 eV, 91% of their mean size (0.17 eV without RPBE)"}, "clean": {"rev-vdW-DF2": 0.28, "r²SCAN+rVV10": 0.27, "optB88-vdW": 0.28, "RPBE": 0.19}}, "top_above_the_free_molecule_eV": {"covered": {"rev-vdW-DF2": -1.76, "r²SCAN+rVV10": -2.13, "optB88-vdW": -1.56, "RPBE": 0.05, "range": "2.18 eV, 159% of their mean size (0.57 eV without RPBE)", "signs": "differ, but only by RPBE's"}, "clean": {"rev-vdW-DF2": -2.88, "r²SCAN+rVV10": -3.1, "optB88-vdW": -2.82, "RPBE": -0.99}}, "rise_of_the_top_from_the_clean_face_eV": {"rev-vdW-DF2": 1.11, "r²SCAN+rVV10": 0.97, "optB88-vdW": 1.25, "RPBE": 1.04, "range": "0.28 eV, 26% of their mean size (0.28 eV without RPBE)", "signs": "agree"}, "entrance": "PET-MAD pressed the molecule through the layer onto the slab and lifted it off in several ways, and DFT relaxed only the highest point of the lowest one or two, with the height of its centre held and springs that keep its bonds from stretching far, which can raise it. A point whose layer then moved by over 0.8 Å is passed over, so the easiest way in may be lower. It lay 3.8 Å from the slab, and at 0.06 eV against the free molecule in rev-vdW-DF2. So no clear barrier over the gas was seen, but the potential may hide one further in. The layer moved by up to 0.7 Å in that relaxation, so a point further in may lie higher.", "rates": {"about": "By transition-state theory, at kT/h over the highest in free energy of the top and the two sides, with no tunnelling, diffusion or count of equivalent paths. Where two fragments meet, a constant is per site, and is to be multiplied by both coverages. The adsorbate's atoms vibrate harmonically on a rigid slab, with imaginary modes and those under 50 cm⁻¹ raised to that, which understates the entropy of what is loosely bound. They leave out the layer's own vibrations and the entropy of its arrangements. The products apart have no energy here, so no rise to them is counted.", "°C": [200, 300, 400], "forward": {"rev-vdW-DF2_zero_point_change_to_the_top_eV": 0.0, "rev-vdW-DF2_prefactor_over_the_top_at_300_°C_per_s": "1.2e+13", "log10_rate_constant_per_s": {"rev-vdW-DF2": [8.3, 9.2, 9.8], "r²SCAN+rVV10": [7.6, 8.6, 9.2], "optB88-vdW": [9.3, 10.0, 10.5], "RPBE": [11.2, 11.5, 11.8], "range": [3.6, 2.9, 2.6], "range_without_RPBE": [1.7, 1.4, 1.3]}}, "from_the_gas": {"about": "Of an ideal gas that is trapped at every collision, and then either leaves or takes this step, on 15 sites a nm². It assumes a free way to where the path begins, which may be a ready hole in the layer, so the real chance may be orders of magnitude lower.", "collisions_per_site_and_s_at_10_Pa": [5000.0, 4600.0, 4200.0], "log10_chance_per_collision_if_the_way_in_is_free": {"rev-vdW-DF2": [0.0, 0.0, 0.0], "r²SCAN+rVV10": [0.0, 0.0, 0.0], "optB88-vdW": [0.0, 0.0, 0.0], "RPBE": [-7.1, -6.9, -6.7], "range": [7.1, 6.9, 6.7], "range_without_RPBE": [0.0, 0.0, 0.0]}}}, "in_rev-vdW-DF2": {"apart": {"RuCl2(CO)3*": "Ru to 2 Ru and 1 Si; C to 1 Ru (×2); Cl to 1 Ru (×2)"}, "along_the_path": {"before": {"eV_against_the_top_on_the_structures_mesh": -0.17, "parting_Ru1–Cl9_Å": 2.53, "bonded": "Ru to 2 Ru and 1 Si; C to 1 Ru; Cl to 1 Ru (×2)"}, "top": {"eV_against_the_top_on_the_structures_mesh": 0.0, "parting_Ru1–Cl9_Å": 3.05, "bonded": "Ru to 2 Ru and 1 Si; C to 1 Ru; Cl to 1 Ru (×2)"}, "after": {"eV_against_the_top_on_the_structures_mesh": -0.74, "parting_Ru1–Cl9_Å": 4.14, "bonded": "Ru to 2 Ru and 1 Si; C to 1 Ru; Cl to 1 Ru (×2); Ru to a spectator's H"}}, "at_the_top": {"bonds_to_the_slab_Å": {"Ru1–Si(s)": [2.61], "Ru1–Ru(s)": [2.97, 3.07], "C6–Ru(s)": [2.13], "Cl8–Ru(s)": [2.54], "Cl9–Ru(s)": [2.44]}, "own_bonds_Å": {"Ru1–C2": 1.86, "C2–O3": 1.16, "Ru1–C4": 1.89, "C4–O5": 1.15, "Ru1–C6": 2.01, "C6–O7": 1.19, "Ru1–Cl8": 2.58}, "bader_charge_e": -0.87, "bader_charges_e": {"Ru1": 0.69, "C2": 0.96, "O3": -1.09, "C4": 0.99, "O5": -1.08, "C6": 0.74, "O7": -1.11, "Cl8": -0.46, "Cl9": -0.5}, "work_function_eV": {"the_layer_alone": 5.34, "with_it": 5.58}, "wavenumbers_cm-1": "99i 48 51 56 81 87 92 99 107 135 149 190 206 232 237 365 386 425 442 469 498 516 542 583 1753 1969 2035", "to_the_nearest_spectators_Å": ["C2–H(l) 2.16", "O7–H(l) 2.59", "Cl8–H(l) 2.64"], "structure_Å": "Ru1 0.00 0.00 2.29; C2 0.19 -1.65 3.13; O3 0.31 -2.63 3.73; C4 0.11 0.81 3.99; O5 0.19 1.30 5.03; C6 1.98 0.24 2.06; O7 2.94 0.25 2.77; Cl8 -2.56 -0.30 2.19; Cl9 -1.30 2.76 2.26; Si(s) -0.79 0.58 -0.12; Ru(s) 0.06 -1.86 -0.14; Ru(s) 1.76 0.53 -0.04; Ru(s) -3.44 0.55 -0.04; Ru(s) -1.69 2.95 -0.13; H(l) 0.74 -2.48 1.22; H(l) 4.39 -1.27 1.26; H(l) -4.50 1.12 1.09"}}, "run_times": ["a search for a fragment's layers with the learned potential PET-MAD (87 atoms): 1,477 s on 16 vCPUs (AMD EPYC).", "anneals by molecular dynamics, and relaxations with a learned potential, and not DFT (74 atoms): 25 s on one shared H100.", "relaxations with a learned potential, and not DFT (74 atoms): 1 s on one shared H100.", "rev-vdW-DF2 relaxation of a slab in our DFT code, 4 runs (74 atoms): 36 to 71 s each on 16 vCPUs (AMD EPYC).", "rev-vdW-DF2 single point on a slab in our DFT code, with a search for lower electronic states, 4 runs (74 to 83 atoms): 38 to 612 s each on 16 vCPUs (AMD EPYC, Intel Xeon).", "a search for a fragment's poses with the learned potential PET-MAD (73 atoms): 981 s on 16 vCPUs (AMD EPYC).", "a search for a step's saddles with the learned potential PET-MAD, 2 runs (73 to 83 atoms): 936 to 2,495 s each on 16 vCPUs (AMD EPYC, Intel Xeon).", "a search for a fragment's poses among spectators with the learned potential PET-MAD (83 atoms): 593 s on 16 vCPUs (AMD EPYC).", "rev-vdW-DF2 search for a saddle and its ends in our DFT code, with the learned potential PET-MAD choosing the steps (83 atoms): 673 s on 16 vCPUs (AMD EPYC).", "r²SCAN+rVV10 single point on a slab in our DFT code, with a search for lower electronic states, 2 runs (74 to 83 atoms): 115 to 296 s each on 16 vCPUs (Intel Xeon).", "optB88-vdW single point on a slab in our DFT code, with a search for lower electronic states, 2 runs (74 to 83 atoms): 35 to 40 s each on 16 vCPUs (AMD EPYC).", "RPBE single point on a slab in our DFT code, with a search for lower electronic states, 2 runs (74 to 83 atoms): 38 to 96 s each on 16 vCPUs (Intel Xeon).", "rev-vdW-DF2 force constants of an adsorbate by finite differences in our DFT code, 2 runs (83 atoms): 283 to 930 s each on 16 vCPUs (AMD EPYC, Intel Xeon)."]}